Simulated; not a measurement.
{"formula": "Pt3RhTe8", "space_group": "R-3m", "property": "Bader charges", "method": {"name": "r²SCAN+rVV10, with Bader's analysis of the density", "program": "our DFT code", "known_error": "In our tests on over 100 crystals, our DFT code's and VASP's mean charges of an element differed by 0.01 e in the median, and by about 0.3 e at most, in perchlorates, where our DFT code's match a calculation with all the electrons."}, "notes": ["Sites are numbered by element in the order of the structure's list, and are given only where an element's atoms differ by 0.05 e or more.", "A Bader charge is not an oxidation state: in a salt it's usually smaller, and in an alloy it also counts how the atoms share the space.", "Our own script averages the atoms' charges, and gives any maximum of the density on a bond between two like atoms of a non-metal or metalloid to those atoms.", "Electrons between the atoms, as in an electride, count as an atom's unless the density has a maximum there.", "The values leave out spin–orbit coupling."], "values": {"mean_charges_e": {"Pt": -0.44, "Rh": -0.18, "Te": 0.19}, "charges_of_unlike_sites_e": {"Te1": 0.24, "Te2": 0.17}, "mean_basin_volumes_Å3": {"Pt": 20.5, "Rh": 17.6, "Te": 30.6}}, "structure": {"cell": {"a": 7.935, "c": 17.825}, "sites": [["Pt", "9d", 0.5, 0, 0.5], ["Rh", "3b", 0, 0, 0.5], ["Te", "6c", 0, 0, 0.2439], ["Te", "18h", 0.1644, 0.8356, 0.5776]], "relaxed_in": "r²SCAN+rVV10", "starting_structure": "a calculated one from the Alexandria database"}, "ground_state": {"method": "r²SCAN+rVV10", "program": "our DFT code", "energy_above_hull_meV_per_atom": 46, "magnetic_order": "none"}, "notes_on_the_results": {"notes": ["The remaining notes are on the crystal's structure and ground state.", "The crystal lies 46 meV per atom above another structure of this formula, one built by analogy with a form of Pd₃RhTe₈, in space group C2/m."]}, "run_times": {"this_property": ["Our DFT code, r²SCAN+rVV10 single point with Bader charges (12 atoms, 7×7×7 k-mesh): 17 s on 16 vCPUs (Intel Xeon)."]}}